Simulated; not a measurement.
{"formula": "Ti3Fe2Zn", "space_group": "P4/mmm", "property": "relaxed structure and formation energy", "method": {"name": "r²SCAN", "program": "dft", "known_error": "On magnetic metals in our tests, it missed measured formation enthalpies by 0.08 eV per atom and volumes by 2% on average. Its competing phases and elements may have used any of our builds. Put on one zero, their energies agreed within 0.13 meV per atom in nine of ten, but about one magnetic run in fifty ended in another state."}, "notes": ["A learned potential took the relaxation's first steps, and DFT finished it. No distortion of lower symmetry was looked for, except any that an order of spins or orbitals brings, so the crystal may be unstable against one.", "The hull is built from a list of measured and predicted phases of these elements, in the same method. Most of those were relaxed by a learned potential and then loosely by DFT, which in a few left the potential's cell as it was.", "In our tests the cohesive energies of 22 transition metals missed by 0.4 eV per atom on average, and a compound carries its elements' errors in proportion.", "The states at the Fermi level are averaged over about 0.1 eV.", "A label such as Ti1 counts that element's sites, in the structure's order.", "The formation energy is relative to ω-Ti (lower in r²SCAN than its usual form), ferromagnetic bcc Fe and hcp Zn.", "Our list of phases has no other structure of this formula, so none was compared.", "r²SCAN puts the magnetic metals Cr, Fe and Co too low in energy beside many of their compounds, so one that has been made can seem unstable, most of all where that element is among its competing phases. In our tests, the formation energies of CoSb, Co₂P, Zr₂Co, HfCo₂, FeGe, FeSi and Cr₃Si lay about 0.1 to 0.2 eV per atom above measured ones, but those of Pt's alloys with Cr or Fe (CrPt₃, FePt, FePt₃ and Fe₃Pt) lay about as far below.", "r²SCAN can give a metal moments that are too large, or that the real one lacks, and can choose the wrong order."], "structure": {"cell": {"a": 3.038, "c": 9.126}, "sites": [["Ti", "1a", 0, 0, 0], ["Ti", "2g", 0, 0, 0.3169], ["Fe", "2h", 0.5, 0.5, 0.1663], ["Zn", "1d", 0.5, 0.5, 0.5]], "relaxed_in": "r²SCAN", "before_relaxation": {"source": "a calculated one from the Alexandria database", "space_group": "P4/mmm", "cell": {"a": 2.972, "c": 9.34}, "sites": [["Ti", "1a", 0, 0, 0], ["Ti", "2g", 0, 0, 0.3148], ["Fe", "2h", 0.5, 0.5, 0.1594], ["Zn", "1d", 0.5, 0.5, 0.5]]}}, "values": {"formation_energy_eV_per_atom": -0.229, "energy_above_hull_meV_per_atom": 11, "cohesive_energy_eV_per_atom": 4.37, "band_gap_eV": 0.0, "states_at_fermi_level_per_eV_per_atom": 0.52, "unenhanced_sommerfeld_coefficient_mJ_per_K2_per_mol_of_atoms": 1.22, "density_g_per_cm3": 6.32, "volume_Å3_per_atom": 14.04, "magnetic_order": "ferrimagnetic", "kind_of_order_is_decided_in_this_method": true, "net_moment_μB_per_formula_unit": 0.3, "dimensions_of_bonding": 3, "is_polar": false, "nearest_neighbours_Å": {"Ti–Fe": 2.55, "Ti–Zn": 2.72}, "neighbours": {"Ti1": "8 Fe at 2.63 Å and 6 Ti (2 at 2.89 and 4 at 3.04 Å)", "Ti2": "4 Fe at 2.55 Å, 4 Zn at 2.72 Å and 6 Ti (1 at 2.89, 4 at 3.04 and 1 at 3.34 Å)", "Fe": "8 Ti (4 at 2.55 and 4 at 2.63 Å), 5 Fe at 3.04 Å and 1 Zn at 3.05 Å", "Zn": "8 Ti at 2.72 Å, 4 Zn at 3.04 Å and 2 Fe at 3.05 Å"}, "lowest_mixture_of_other_formulas": [{"formula": "TiFe", "space_group": "Pm-3m", "share_of_atoms": 0.667, "formation_energy_eV_per_atom": -0.228, "structure_is_from": "the Materials Project"}, {"formula": "TiZn", "space_group": "P4/mmm", "share_of_atoms": 0.333, "formation_energy_eV_per_atom": -0.263, "structure_is_by_analogy": true}], "energy_above_that_mixture_meV_per_atom": 11}, "run_times": {"relaxation_and_ground_state": ["The learned potential PET-OMat, first guess at the structure, which DFT may not use (6 atoms): 7 s on 4 vCPUs (AMD EPYC).", "r²SCAN single point, 3 runs (6 atoms, spin-polarised): from 18 s (128 k-points) to 44 s (400 k-points, light settings) on 4 vCPUs (Intel Xeon), summing to 98 s.", "r²SCAN relaxation, 3 runs (spin-polarised): from 11 s (12 atoms, 242 k-points, 6 steps) to 19 s (12 atoms, 243 k-points, 7 steps) on 16 vCPUs (AMD EPYC), summing to 43 s.", "r²SCAN relaxation (6 atoms, 432 k-points, 7 steps): 28 s on 4 vCPUs (Intel Xeon).", "r²SCAN single point, 36 runs: from 12 s (6 atoms, 392 k-points, spin-polarised, light settings) to 51 s (12 atoms, 192 k-points, spin-polarised, light settings) on 4 vCPUs, summing to 17 min.", "r²SCAN single point, 5 runs (12 atoms, spin-polarised): from 8 s (192 k-points, light settings) to 18 s (512 k-points) on 16 vCPUs, summing to 53 s.", "r²SCAN relaxation (12 atoms, 243 k-points, spin-polarised, 8 steps): 69 s on 16 vCPUs (AMD EPYC).", "r²SCAN single point with band energies (6 atoms, 1,024 k-points, bands at 234 k-points, spin-polarised): 20 s on 16 vCPUs (AMD EPYC).", "Together these used 2.1 vCPU-hours."]}}